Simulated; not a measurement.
{"formula": "NH4LiSO4", "space_group": "Pna2_1", "property": "band gap under pressure", "method": {"name": "r²SCAN, from cells of slightly less and more volume with the shape and atoms relaxed, at 0 K", "program": "dft", "known_error": "In our tests of r²SCAN on nine mostly stiff crystals without moments, the gap's dE/d ln V was on average 1.0 eV from the measured one and its dE/dP 7 meV per GPa, though a soft crystal's error per GPa can be many times that."}, "notes": ["The remaining notes are on the crystal's structure and ground state.", "The gap in r²SCAN is typically 20 to 30% too narrow, by our tests."], "caution": "Some of these results are doubtful; see the notes after them.", "structure": {"cell": {"a": 8.744, "b": 9.087, "c": 5.27}, "sites": [["Li", "4a", 0.1827, 0.0876, 0], ["N", "4a", 0.0037, 0.279, 0.4853], ["H", "4a", 0.0089, 0.8229, 0.9063], ["H", "4a", 0.0305, 0.2682, 0.6732], ["H", "4a", 0.093, 0.333, 0.3957], ["H", "4a", 0.0961, 0.6615, 0.9604], ["S", "4a", 0.203, 0.919, 0.4974], ["O", "4a", 0.035, 0.9091, 0.4973], ["O", "4a", 0.2303, 0.2825, 0.8949], ["O", "4a", 0.2422, 0.4426, 0.2619], ["O", "4a", 0.2479, 0.5461, 0.8393]], "relaxed_in": "r²SCAN", "starting_structure": "a calculated one from the Materials Project"}, "values": {"gap_slope_with_pressure_meV_per_GPa": null, "gap_slope_with_log_volume_eV": null, "least_direct_gap_slope_with_log_volume_eV": null, "hydrostatic_bulk_modulus_GPa": null}, "ground_state": {"method": "r²SCAN", "program": "dft", "energy_above_hull_meV_per_atom": 0, "band_gap_eV": 5.97, "magnetic_order": "none"}, "notes_on_the_results": {"notes": ["Under pressure the cell's shape doesn't follow smoothly, so the numbers that follow may be far off, and don't count as results. With 2% less and more volume (steps of 0.02 in ln V), and the shape and atoms relaxed, the pressure changes by +0.63 and −0.54 GPa, which is a bulk modulus of 29.1 GPa. Each 1% of volume changes a by 0.68%, b by 0.46% and c by −0.14%. The r²SCAN gap changes by +97 meV when squeezed and by −84 meV when stretched, so dE/d ln V is −4.53 eV and dE/dP is 155.7 meV per GPa. The gap stays direct, so the least direct gap has nearly the same slope.", "Its elastic constants didn't settle whether the structure is mechanically stable, and these results are for it with its symmetry kept."]}, "run_times": {"this_property": ["r²SCAN relaxation in a fixed cell, 8 runs (44 atoms, 90 k-points): from 20 s (1 step) to 56 s (8 steps) on 16 vCPUs (AMD EPYC), summing to 5.8 min.", "r²SCAN single point with band energies, 3 runs (44 atoms, 24 k-points, bands at 46 k-points): 18 to 20 s each on 16 vCPUs (AMD EPYC), summing to 57 s.", "Together these used 1.8 vCPU-hours."]}}